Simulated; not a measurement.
{"formula": "LaBi3Se6", "space_group": "P2_1/m", "property": "point defect", "of": {"defect": "Fe on La's site"}, "method": {"name": "HSE06 supercell at one k-point, with the atoms held where r²SCAN+rVV10 left them after a search in PBEsol, and corrected for its size", "program": "VASP 6.6.1, with our DFT code for the band gap and the permittivities, and pydefect 0.10.1 for the correction", "known_error": "Twelve levels of V to Ni in five semiconductors, none an oxide or halide, lay 0.2 eV too near the valence band on average and up to 0.75."}, "notes": ["Charges from +1 to −3 were calculated, in a supercell of 60 atoms whose images lie 12.1 Å apart. There, at one mean-value k-point, away from Γ, VASP relaxed 28 defect structures with PBEsol, and then, with r²SCAN+rVV10, the best at each charge that the defect held. A relaxation stops, often at its first step in the second functional, once it is predicted to gain under 4 meV more in the first or 8 meV in the second, and that gain is counted. One that runs out of steps may have up to 50 meV left. The size correction (after Kumagai and Oba) uses a static permittivity of 24 to 43 by axis.", "Where Fe has a partly filled d or f shell, its levels are less sure, since its structures and spins come from semilocal functionals, and a hybrid too can misplace such a shell.", "Only the nearest neighbours are listed, so longer bonds may be left out.", "The remaining notes are on the crystal's structure and ground state.", "Without spin–orbit coupling, the gap in r²SCAN+rVV10 of a compound of Pb, Bi or Po can be far wider than the real one, as it is in PbTe and Bi₂Te₃.", "With spin–orbit coupling a gap in r²SCAN+rVV10 is usually too narrow, so it needn't be nearer the real one than the gap without."], "caution": "The crystal's structure or ground state is in some doubt; see the notes after the results.", "structure": {"cell": {"a": 12.213, "b": 4.164, "c": 12.117, "beta": 108.36}, "sites": [["La", "2e", 0.1918, 0.25, 0.0419], ["Bi", "2e", 0.3385, 0.25, 0.4434], ["Bi", "2e", 0.5978, 0.25, 0.1505], ["Bi", "2e", 0.9711, 0.25, 0.6905], ["Se", "2e", 0.1193, 0.25, 0.4758], ["Se", "2e", 0.2439, 0.25, 0.8015], ["Se", "2e", 0.5723, 0.25, 0.3958], ["Se", "2e", 0.6065, 0.25, 0.9229], ["Se", "2e", 0.7701, 0.25, 0.7508], ["Se", "2e", 0.9669, 0.25, 0.1111]], "relaxed_in": "r²SCAN+rVV10", "starting_structure": "a calculated one from the Alexandria database"}, "values": {"host_band_gap_eV": 1.57, "stable_charges": [0, -1], "transition_levels": [{"charges": "0/-1", "above_valence_band_eV": 0.08, "below_conduction_band_eV": 1.5}]}, "ground_state": {"method": "r²SCAN+rVV10", "program": "our DFT code", "energy_above_hull_meV_per_atom": 3, "magnetic_order": "none"}, "notes_on_the_results": {"notes": ["VASP then ran HSE06 on five of the defect's structures and on the perfect cell, with the atoms held. Those are the states that were stable in r²SCAN or might become so, with any other spin that lay lowest in PBEsol but that neither of the two could hold, and the hybrid hasn't tested any other charge. The valence-band top is the perfect cell's highest level, moved by r²SCAN's step from its k-point to the true top, and the gap of 1.6 eV is HSE06's by our DFT code. These values leave out spin–orbit coupling, which narrows the ground state's gap by 0.72 eV.", "As the Fermi level rises through the gap, the defect's charge goes from 0 to −1. (0/−1) lies 0.08 eV above the valence-band top and 1.50 eV below the conduction-band bottom. No positive state was found to be stable in the gap (though the crossing (+1/0) lies only 0.20 eV inside the valence band).", "Counting from the valence-band top, the study from r²SCAN+rVV10's energies, in the same gap, has (0/−1) at 0.41 eV; (−1/−2) at 1.46 eV.", "At a charge of −1, with four unpaired electrons and 94% of the atoms' spin on one Fe, it has 4 Se at 2.42 to 2.62 Å, where La had 8 Se at 3.04 to 3.18 Å (of which 4 Se are now 4.14 to 4.24 Å away), and lies 1.3 Å off the site. At a charge of 0, with five unpaired electrons and 85% of the atoms' spin on one Fe, it has 4 Se at 2.37 to 2.60 Å, where La had 8 Se at 3.04 to 3.18 Å (of which 4 Se are now 3.99 to 4.26 Å away), and lies 1.2 Å off the site.", "In HSE06 some of the charge is in a band at a charge of −3, so that state is left out.", "The remaining notes are on the crystal's structure and ground state.", "The ground state's band edges weren't searched for again with spin–orbit coupling, so its gap with that may be too wide."]}, "run_times": {"this_property": ["Our DFT code, r²SCAN single point (20 atoms, 18 k-points): 16 s on 4 vCPUs (AMD EPYC).", "Our DFT code, r²SCAN single point (20 atoms, 81 k-points): 19 s on 16 vCPUs (Intel Xeon).", "Our DFT code, r²SCAN single point with band energies, 2 runs (20 atoms, 18 k-points): 16 s (bands at 34 k-points) and 33 s (bands at 67 k-points) on 16 vCPUs (AMD EPYC).", "Our DFT code, r²SCAN single point with band energies, 2 runs (20 atoms): 26 s (18 k-points, bands at 11 k-points) and 33 s (36 k-points, bands at 4 k-points) on 4 vCPUs (AMD EPYC).", "Our DFT code, HSE06 single point with band energies (20 atoms, 36 k-points, bands at 4 k-points): 94 min on 32 vCPUs (AMD EPYC).", "Our DFT code, r²SCAN DFPT Γ-point phonons, permittivity and Born charges with their ground state (20 atoms, 48 k-points, further k-points of its own for the field's response): 6.4 min on 16 vCPUs (AMD EPYC).", "pydefect, finite-size charge corrections, 32 runs: 2 to 3 s each on 4 vCPUs, summing to 79 s.", "Its runs, timed or not, include those on the perfect crystal, and the semilocal search for the defect's structures."]}}